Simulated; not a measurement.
{"material": "InP/MgS₀.₁₈₇₅Se₀.₈₁₂₅ on InP(110)", "family": "junctions between semiconductors of different families", "design": {"substrate": "InP", "face": "110", "first": "InP", "second": "MgS0.1875Se0.8125"}, "junction": "InP/MgS₀.₁₈₇₅Se₀.₈₁₂₅ on InP(110)", "substrate": "InP", "face": "110", "method": "VASP. Each layer is strained to the substrate's lattice and relaxed in r²SCAN+rVV10. Its band edges are HSE06's, plus the shift that spin–orbit coupling gives the valence edge in r²SCAN. A superlattice of the two, relaxed in r²SCAN, lines them up. An alloy's conduction edge is the centre of its lowest unfolded valley. Its valence edge comes from the centre of its cell's three top levels, split again by the standard three-band formula, with its parents' calculated splitting under this strain and the cell's own strength of spin–orbit coupling.", "check_against_measurements": {"summary": "Against 14 measured junctions between families, the barrier for holes missed by 0.38 eV on average and by up to 0.75. Ten have germanium or its tin alloy as one side, six of them from one laboratory, and all ten steps came out too large in size. Only two join a III–V to a II–VI, and both came out about 0.2 eV too small. The other two, with silicon and copper chloride, came out 0.6 eV too small, and silicon-rich layers were left out of these rules after that was seen. Ten were measured on (001), where the offset depends on the interface's make-up, and all were calculated on (110). Barriers for electrons missed by 0.34 on average, their changes were no better than predicting none, and the gaps weren't scored.", "properties": {"barrier for holes": {"bar": "missed, with values 0.38 eV off on average against a bar of 0.34, though its error in a change is 0.17 where predicting no change has 0.49", "least_change_taken_as_resolved": "0.65 eV"}}, "failed": {"barrier for electrons": "an error in a change of 0.34 eV, against a bar of 0.17 and 0.33 for predicting no change"}}, "limits": "The atoms are at rest and the interfaces abrupt. Each layer is taken as coherent and uniform, whether or not it could be grown so. This method's gaps are mostly too small, by up to about 0.3 eV in cubic III–V compounds, 0.5 in cubic II–VI ones and 0.9 in ZnO, so it can close a narrow gap that is really open. Real interfaces between families mix and dope each other, which is left out. Against the centre of the top levels in cells of 256 atoms, in r²SCAN without spin–orbit coupling, an alloy's valence edge was mostly within 0.04 eV, but up to 0.12 too low in alloys of very unlike anions, whose highest, partly localised level lay up to 0.18 above it. The small cell also mixes the valleys, so the conduction edge can lie 0.3 eV above the cell's lowest level, and is then uncertain by about 0.1.", "definition": "A barrier is the step in energy that a carrier meets in passing from the first layer into the second, as the mean of the superlattice's two interfaces. For electrons it is the second layer's conduction edge less the first's, and for holes the first layer's valence edge less the second's.", "barriers_eV": {"HSE06": {"electrons": 0.762, "holes": 1.536}, "HSE06 with spin–orbit coupling": {"electrons": 0.762, "holes": 1.455}}, "alignment_as_calculated": "of type I, with both carriers in the first layer", "first_layer": {"material": "InP", "cell": "four atoms", "unstrained_a_by_Vegards_law_A": 5.885, "mean_strain_in_plane_percent": 0.0, "strain_along_growth_axis_percent": -0.0, "mean_tensile_stress_in_plane_GPa": -0.0, "mean_bond_lengths_A": {"In–P": 2.548}, "band_gap_eV": {"HSE06": 1.411, "HSE06 with spin–orbit coupling": 1.384}, "HSE06_valleys_above_conduction_edge_eV": {"Γ": [0.0], "L": [0.81, 0.81, 0.81, 0.81], "X": [0.97, 0.97, 0.97], "Δ": [1.04, 1.04, 1.04]}, "r2SCAN_splitting_of_top_two_valence_bands_eV": 0.0, "structure_before_relaxing": {"cell_A": [[4.161, 0.0, 0.0], [0.0, 5.885, 0.0], [0.0, 0.0, 4.161]], "symbols": ["In", "P", "In", "P"], "positions_A": [[0.0, 0.0, 1.04], [0.0, 1.471, 3.121], [2.081, 2.942, 3.121], [2.081, 4.414, 1.04]]}, "structure_after_relaxing": {"cell_A": [[4.161, 0.0, 0.0], [0.0, 5.885, 0.0], [0.0, 0.0, 4.161]], "symbols": ["In", "P", "In", "P"], "positions_A": [[0.0, 0.0, 1.04], [0.0, 1.471, 3.121], [2.081, 2.942, 3.121], [2.081, 4.414, 1.04]]}}, "second_layer": {"material": "MgS0.1875Se0.8125", "cell": "one special quasirandom structure of 32 atoms", "unstrained_a_by_Vegards_law_A": 5.88, "mean_strain_in_plane_percent": 0.09, "strain_along_growth_axis_percent": -0.16, "mean_tensile_stress_in_plane_GPa": 0.1, "mean_bond_lengths_A": {"Mg–S": 2.471, "Mg–Se": 2.565}, "band_gap_eV": {"HSE06": 3.709, "HSE06 with spin–orbit coupling": 3.602}, "HSE06_valleys_above_conduction_edge_eV": {"Γ": [0.0], "X": [0.61, 0.61, 0.61], "Δ": [0.79, 0.8, 0.79], "L": [1.65, 1.65, 1.66, 1.66]}, "splitting_of_top_two_valence_bands_from_its_parents_under_this_strain_eV": 0.006, "small_cells_own_highest_level_above_the_valence_edge_eV": 0.013, "structure_before_relaxing": {"cell_A": [[8.323, 0.0, 0.0], [0.0, 11.77, 0.0], [0.0, 0.0, 8.311]], "symbols": ["Mg", "S", "Mg", "S", "Mg", "Se", "Mg", "Se", "Mg", "S", "Mg", "Se", "Mg", "Se", "Mg", "Se", "Mg", "Se", "Mg", "Se", "Mg", "Se", "Mg", "Se", "Mg", "Se", "Mg", "Se", "Mg", "Se", "Mg", "Se"], "positions_A": [[0.0, 0.0, 1.039], [0.0, 1.471, 3.117], [2.081, 2.942, 3.117], [2.081, 4.414, 1.039], [0.0, 0.0, 5.195], [0.0, 1.471, 7.272], [2.081, 2.942, 7.272], [2.081, 4.414, 5.195], [0.0, 5.885, 1.039], [0.0, 7.356, 3.117], [2.081, 8.828, 3.117], [2.081, 10.299, 1.039], [0.0, 5.885, 5.195], [0.0, 7.356, 7.272], [2.081, 8.828, 7.272], [2.081, 10.299, 5.195], [4.161, 0.0, 1.039], [4.161, 1.471, 3.117], [6.242, 2.942, 3.117], [6.242, 4.414, 1.039], [4.161, 0.0, 5.195], [4.161, 1.471, 7.272], [6.242, 2.942, 7.272], [6.242, 4.414, 5.195], [4.161, 5.885, 1.039], [4.161, 7.356, 3.117], [6.242, 8.828, 3.117], [6.242, 10.299, 1.039], [4.161, 5.885, 5.195], [4.161, 7.356, 7.272], [6.242, 8.828, 7.272], [6.242, 10.299, 5.195]]}, "structure_after_relaxing": {"cell_A": [[8.323, 0.0, 0.0], [0.0, 11.77, 0.0], [0.0, 0.0, 8.302]], "symbols": ["Mg", "S", "Mg", "S", "Mg", "Se", "Mg", "Se", "Mg", "S", "Mg", "Se", "Mg", "Se", "Mg", "Se", "Mg", "Se", "Mg", "Se", "Mg", "Se", "Mg", "Se", "Mg", "Se", "Mg", "Se", "Mg", "Se", "Mg", "Se"], "positions_A": [[0.002, 0.046, 1.098], [0.015, 1.489, 3.1], [2.019, 2.94, 3.05], [2.053, 4.424, 1.068], [0.006, 0.081, 5.13], [0.022, 1.493, 7.279], [2.069, 3.042, 7.328], [2.059, 4.41, 5.159], [0.06, 5.897, 1.099], [0.009, 7.34, 3.106], [2.02, 8.77, 3.118], [2.057, 10.289, 1.059], [-0.0, 5.926, 5.125], [0.006, 7.331, 7.271], [2.076, 8.83, 7.261], [2.058, 10.306, 5.169], [4.16, -0.026, 1.043], [4.148, 1.495, 3.099], [6.305, 2.885, 3.109], [6.271, 4.422, 1.062], [4.154, 0.013, 5.186], [4.136, 1.5, 7.281], [6.248, 2.948, 7.274], [6.263, 4.404, 5.169], [4.102, 5.801, 1.045], [4.156, 7.342, 3.095], [6.306, 8.761, 3.113], [6.266, 10.294, 1.059], [4.162, 5.863, 5.174], [4.155, 7.328, 7.276], [6.247, 8.825, 7.266], [6.263, 10.31, 5.169]]}}, "superlattice_before_relaxing": {"cell_A": [[8.323, 0.0, 0.0], [0.0, 11.77, 0.0], [0.0, 0.0, 33.25]], "symbols": ["In", "P", "In", "P", "In", "P", "In", "P", "In", "P", "In", "P", "In", "P", "In", "P", "In", "P", "In", "P", "In", "P", "In", "P", "In", "P", "In", "P", "In", "P", "In", "P", "In", "P", "In", "P", "In", "P", "In", "P", "In", "P", "In", "P", "In", "P", "In", "P", "In", "P", "In", "P", "In", "P", "In", "P", "In", "P", "In", "P", "In", "P", "In", "P", "Mg", "S", "Mg", "S", "Mg", "Se", "Mg", "Se", "Mg", "S", "Mg", "Se", "Mg", "Se", "Mg", "Se", "Mg", "Se", "Mg", "Se", "Mg", "Se", "Mg", "Se", "Mg", "Se", "Mg", "Se", "Mg", "Se", "Mg", "Se", "Mg", "S", "Mg", "S", "Mg", "Se", "Mg", "Se", "Mg", "S", "Mg", "Se", "Mg", "Se", "Mg", "Se", "Mg", "Se", "Mg", "Se", "Mg", "Se", "Mg", "Se", "Mg", "Se", "Mg", "Se", "Mg", "Se", "Mg", "Se"], "positions_A": [[0.0, 0.0, 1.04], [0.0, 1.471, 3.121], [2.081, 2.942, 3.121], [2.081, 4.414, 1.04], [0.0, 0.0, 5.202], [0.0, 1.471, 7.282], [2.081, 2.942, 7.282], [2.081, 4.414, 5.202], [0.0, 0.0, 9.363], [0.0, 1.471, 11.444], [2.081, 2.942, 11.444], [2.081, 4.414, 9.363], [0.0, 0.0, 13.524], [0.0, 1.471, 15.605], [2.081, 2.942, 15.605], [2.081, 4.414, 13.524], [0.0, 5.885, 1.04], [0.0, 7.356, 3.121], [2.081, 8.828, 3.121], [2.081, 10.299, 1.04], [0.0, 5.885, 5.202], [0.0, 7.356, 7.282], [2.081, 8.828, 7.282], [2.081, 10.299, 5.202], [0.0, 5.885, 9.363], [0.0, 7.356, 11.444], [2.081, 8.828, 11.444], [2.081, 10.299, 9.363], [0.0, 5.885, 13.524], [0.0, 7.356, 15.605], [2.081, 8.828, 15.605], [2.081, 10.299, 13.524], [4.161, 0.0, 1.04], [4.161, 1.471, 3.121], [6.242, 2.942, 3.121], [6.242, 4.414, 1.04], [4.161, 0.0, 5.202], [4.161, 1.471, 7.282], [6.242, 2.942, 7.282], [6.242, 4.414, 5.202], [4.161, 0.0, 9.363], [4.161, 1.471, 11.444], [6.242, 2.942, 11.444], [6.242, 4.414, 9.363], [4.161, 0.0, 13.524], [4.161, 1.471, 15.605], [6.242, 2.942, 15.605], [6.242, 4.414, 13.524], [4.161, 5.885, 1.04], [4.161, 7.356, 3.121], [6.242, 8.828, 3.121], [6.242, 10.299, 1.04], [4.161, 5.885, 5.202], [4.161, 7.356, 7.282], [6.242, 8.828, 7.282], [6.242, 10.299, 5.202], [4.161, 5.885, 9.363], [4.161, 7.356, 11.444], [6.242, 8.828, 11.444], [6.242, 10.299, 9.363], [4.161, 5.885, 13.524], [4.161, 7.356, 15.605], [6.242, 8.828, 15.605], [6.242, 10.299, 13.524], [0.002, 0.046, 17.743], [0.015, 1.489, 19.745], [2.019, 2.94, 19.696], [2.053, 4.424, 17.713], [0.006, 0.081, 21.776], [0.022, 1.493, 23.925], [2.069, 3.042, 23.973], [2.059, 4.41, 21.804], [0.06, 5.897, 17.744], [0.009, 7.34, 19.751], [2.02, 8.77, 19.763], [2.057, 10.289, 17.704], [8.322, 5.926, 21.77], [0.006, 7.331, 23.916], [2.076, 8.83, 23.906], [2.058, 10.306, 21.814], [4.16, 11.744, 17.688], [4.148, 1.495, 19.744], [6.305, 2.885, 19.754], [6.271, 4.422, 17.708], [4.154, 0.013, 21.831], [4.136, 1.5, 23.927], [6.248, 2.948, 23.919], [6.263, 4.404, 21.814], [4.102, 5.801, 17.69], [4.156, 7.342, 19.74], [6.306, 8.761, 19.758], [6.266, 10.294, 17.704], [4.162, 5.863, 21.819], [4.155, 7.328, 23.922], [6.247, 8.825, 23.911], [6.263, 10.31, 21.815], [0.002, 0.046, 26.046], [0.015, 1.489, 28.048], [2.019, 2.94, 27.998], [2.053, 4.424, 26.016], [0.006, 0.081, 30.078], [0.022, 1.493, 32.227], [2.069, 3.042, 32.276], [2.059, 4.41, 30.107], [0.06, 5.897, 26.047], [0.009, 7.34, 28.054], [2.02, 8.77, 28.065], [2.057, 10.289, 26.006], [8.322, 5.926, 30.072], [0.006, 7.331, 32.218], [2.076, 8.83, 32.209], [2.058, 10.306, 30.117], [4.16, 11.744, 25.991], [4.148, 1.495, 28.047], [6.305, 2.885, 28.057], [6.271, 4.422, 26.01], [4.154, 0.013, 30.134], [4.136, 1.5, 32.229], [6.248, 2.948, 32.221], [6.263, 4.404, 30.116], [4.102, 5.801, 25.993], [4.156, 7.342, 28.042], [6.306, 8.761, 28.061], [6.266, 10.294, 26.007], [4.162, 5.863, 30.121], [4.155, 7.328, 32.224], [6.247, 8.825, 32.214], [6.263, 10.31, 30.117]]}, "superlattice_after_relaxing": {"cell_A": [[8.323, 0.0, 0.0], [0.0, 11.77, 0.0], [0.0, 0.0, 33.25]], "symbols": ["In", "P", "In", "P", "In", "P", "In", "P", "In", "P", "In", "P", "In", "P", "In", "P", "In", "P", "In", "P", "In", "P", "In", "P", "In", "P", "In", "P", "In", "P", "In", "P", "In", "P", "In", "P", "In", "P", "In", "P", "In", "P", "In", "P", "In", "P", "In", "P", "In", "P", "In", "P", "In", "P", "In", "P", "In", "P", "In", "P", "In", "P", "In", "P", "Mg", "S", "Mg", "S", "Mg", "Se", "Mg", "Se", "Mg", "S", "Mg", "Se", "Mg", "Se", "Mg", "Se", "Mg", "Se", "Mg", "Se", "Mg", "Se", "Mg", "Se", "Mg", "Se", "Mg", "Se", "Mg", "Se", "Mg", "Se", "Mg", "S", "Mg", "S", "Mg", "Se", "Mg", "Se", "Mg", "S", "Mg", "Se", "Mg", "Se", "Mg", "Se", "Mg", "Se", "Mg", "Se", "Mg", "Se", "Mg", "Se", "Mg", "Se", "Mg", "Se", "Mg", "Se", "Mg", "Se"], "positions_A": [[-0.0, -0.045, 1.152], [-0.0, 1.538, 3.135], [2.08, 3.015, 3.109], [2.082, 4.419, 0.992], [-0.0, 0.059, 5.218], [0.0, 1.529, 7.301], [2.08, 3.002, 7.297], [2.08, 4.468, 5.21], [-0.0, 0.058, 9.384], [-0.002, 1.517, 11.475], [2.08, 2.991, 11.466], [2.08, 4.468, 9.386], [0.001, 0.065, 13.58], [0.005, 1.486, 15.69], [2.075, 2.926, 15.546], [2.083, 4.48, 13.543], [0.0, 5.84, 1.152], [-0.0, 7.422, 3.135], [2.079, 8.899, 3.114], [2.082, 10.306, 1.002], [-0.0, 5.943, 5.217], [-0.0, 7.411, 7.3], [2.08, 8.884, 7.291], [2.08, 10.354, 5.21], [-0.0, 5.942, 9.386], [-0.002, 7.412, 11.469], [2.08, 8.885, 11.45], [2.08, 10.356, 9.372], [-0.0, 5.949, 13.563], [0.01, 7.336, 15.689], [2.077, 8.772, 15.497], [2.083, 10.364, 13.53], [4.161, -0.038, 1.16], [4.161, 1.541, 3.142], [6.242, 3.015, 3.114], [6.239, 4.421, 1.001], [4.161, 0.058, 5.22], [4.16, 1.53, 7.3], [6.242, 3.0, 7.292], [6.242, 4.469, 5.21], [4.161, 0.056, 9.381], [4.163, 1.52, 11.466], [6.243, 2.995, 11.45], [6.242, 4.47, 9.374], [4.16, 0.075, 13.57], [4.156, 1.49, 15.681], [6.246, 2.902, 15.504], [6.24, 4.48, 13.523], [4.16, 5.847, 1.16], [4.161, 7.425, 3.142], [6.242, 8.9, 3.112], [6.239, 10.306, 0.998], [4.161, 5.942, 5.22], [4.161, 7.412, 7.3], [6.242, 8.884, 7.294], [6.242, 10.354, 5.211], [4.161, 5.94, 9.382], [4.162, 7.415, 11.461], [6.242, 8.891, 11.461], [6.242, 10.356, 9.377], [4.161, 5.958, 13.554], [4.152, 7.337, 15.683], [6.246, 8.754, 15.521], [6.239, 10.358, 13.552], [0.0, 0.051, 17.743], [0.014, 1.452, 19.768], [2.018, 2.891, 19.694], [2.056, 4.38, 17.716], [0.008, 0.021, 21.772], [0.014, 1.445, 23.909], [2.069, 2.97, 23.953], [2.059, 4.364, 21.798], [0.071, 5.874, 17.733], [0.012, 7.29, 19.76], [2.019, 8.711, 19.763], [2.058, 10.274, 17.724], [8.328, 5.886, 21.773], [0.009, 7.289, 23.914], [2.073, 8.793, 23.896], [2.06, 10.258, 21.801], [4.162, 11.746, 17.679], [4.148, 1.456, 19.761], [6.305, 2.834, 19.755], [6.265, 4.404, 17.724], [4.157, -0.047, 21.825], [4.147, 1.451, 23.911], [6.251, 2.914, 23.901], [6.266, 4.371, 21.801], [4.089, 5.798, 17.671], [4.153, 7.296, 19.751], [6.307, 8.693, 19.759], [6.266, 10.272, 17.735], [4.158, 5.818, 21.823], [4.153, 7.292, 23.917], [6.251, 8.779, 23.899], [6.266, 10.256, 21.8], [-0.001, 0.006, 26.028], [0.014, 1.451, 28.02], [2.017, 2.897, 27.954], [2.058, 4.373, 25.979], [0.005, 0.011, 30.021], [-0.001, 1.445, 32.16], [2.074, 2.957, 32.204], [2.054, 4.363, 30.055], [0.064, 5.833, 26.028], [0.011, 7.288, 28.022], [2.018, 8.717, 28.037], [2.058, 10.255, 25.991], [8.324, 5.884, 30.04], [-0.001, 7.337, 32.164], [2.075, 8.846, 32.222], [2.055, 10.253, 30.08], [4.162, 11.71, 25.981], [4.147, 1.456, 28.034], [6.305, 2.842, 28.035], [6.265, 4.38, 25.993], [4.159, -0.069, 30.087], [4.161, 1.448, 32.17], [6.247, 2.954, 32.225], [6.267, 4.366, 30.089], [4.098, 5.764, 25.984], [4.152, 7.294, 28.033], [6.307, 8.698, 28.019], [6.264, 10.253, 25.986], [4.159, 5.806, 30.105], [4.162, 7.339, 32.174], [6.247, 8.852, 32.211], [6.269, 10.253, 30.059]]}, "run_times": ["r²SCAN+rVV10 relaxation of a strained layer in VASP, 2 runs (4 to 32 atoms): 53 to 4,487 s each on 16 vCPUs (AMD EPYC, Intel Xeon).", "r²SCAN and HSE06 levels of a strained layer in VASP, 2 runs (4 to 32 atoms): 90 to 1,513 s each on 16 vCPUs (AMD EPYC, Intel Xeon).", "r²SCAN levels of a strained layer, without and with spin–orbit coupling, in VASP, 2 runs (4 to 32 atoms): 52 to 383 s each on 16 vCPUs (AMD EPYC, Intel Xeon).", "r²SCAN relaxation of the superlattice in VASP (128 atoms): 2,930 s on 60 vCPUs (AMD EPYC)."]}